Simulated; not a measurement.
{"fragment": "CH3", "formula": "CH3", "covered_by": "N(CH3)2*, 5 in the cell, or 4.0 a nm²", "face": "tetragonal WSi₂(112)", "about": "Part of a network of reactions for the thermal atomic layer deposition of WSi2 on itself. The slab was cut from the crystal at rev-vdW-DF2's lattice (a = 3.226, c = 7.858 Å), and is 8.4 Å thick, with its lowest 57% of atoms held and Si outermost. In rev-vdW-DF2 it had the lowest surface energy of 19 endings of 9 low-index faces that aren't polar, each in its smallest cell, at chemical potentials midway between those of the film's equilibria with its two neighbouring solids. In rev-vdW-DF2's tests of this slab with Cl, CO and an adatom, a finer k-mesh than the energies' moved an energy of adsorption by up to 0.005 eV (0.3%), a wider cell (where the site was the same) by 0.04 eV (2.4%), and more held layers by 0.09 eV (5.5%), where the percentages are of those energies' mean size. Its outer atoms shift off their symmetric places, in patterns that lie within 0.02 eV a cell of one another. The film is taken to be this form of the crystal, though it may grow in another, or be amorphous.", "method": "Plane-wave PAW DFT in our DFT code. rev-vdW-DF2 made the structures and vibrations, from starts that learned potentials proposed, and r²SCAN+rVV10, optB88-vdW and RPBE are single points on those structures. optB88-vdW is close kin to rev-vdW-DF2, so their agreement shows little. RPBE has no dispersion, so it binds large fragments too weakly, to the slab and to each other. A star marks what is adsorbed. Energies are electronic, with no zero-point energy unless they say so. PET-MAD ran with D3 dispersion. The slab is W24Si60, with its lowest 48 atoms held, in a cell of 1.24 nm² by 25 Å, with a dipole correction. Its k-mesh is 2×2 shifted for structures and 3×3 for energies, which are extrapolated from a Gaussian smearing of 0.2 eV. Each energy had a search for lower electronic states. rev-vdW-DF2's also tested for a magnet, and the other methods have spin only where it found one. In a bond or a structure the slab's atoms are marked (s) and the layer's (l), and z is from the slab's highest atom under the layer alone. Atoms count as bonded within 1.22 times the sum of their covalent radii plus 0.1 Å, and hollows of different stacking aren't told apart. Wavenumbers are with the slab held still, so by the reduced mass the stretch of a bond to one of its atoms is too low, by up to about half where that atom is much the lighter. The layer is held still too, so the stretch of a heavy atom's bond to one of its light atoms can be several times too low. The layer's copies are spectators, and whatever the equation names is added to them. Every structure has that same count, which stay whole on the slab but are arranged anew, and its energy is taken against the layer alone, as its own search arranged it, which needn't be the lowest way. What is added can squeeze the spectators into the rest of a small cell, which can cost more than on a wide face at this coverage. Only a metal atom that is added, bare or in a complex, may bond to spectators, and not if one of its ligands is their like. Any other bond to one counts as another species, and so as another step. Whether such a layer would form, or last at a process's temperature, isn't tested here.", "the_layer_alone_in_rev-vdW-DF2": {"copies_by_their_bonds": {"N to 1 Si": 5}}, "known_errors": ["Against 9 binding energies of H, O and small molecules on Ru, Rh and Ir, derived from measurements, the mean absolute error was 0.33 eV (29% of the mean size) in rev-vdW-DF2, 0.49 (43%) in r²SCAN+rVV10, 0.33 (29%) in optB88-vdW and 0.29 (25%) in RPBE. In rev-vdW-DF2, all of them were too strong. RPBE's error is mostly that of NH₃ and two alkanes, which it binds too weakly or not at all. In rev-vdW-DF2, 7 differences between them of over 0.2 eV (0.61 on average) were 25% off, and 100% had the right sign. So rev-vdW-DF2 missed our pass mark (0.2 eV and 25%, with differences under 50% off and 85% right in sign). Trends between faces are barely tested. No measured case had a halogen, a precursor or a large ligand, or was on Mo or a compound.", "That check is of clean faces. Among spectators only two values were checked, water's binding among O on Ru and CO's barrier to burning among O on Rh (with 0.44 of a layer, against the measured 0.5), and the mean absolute error was 0.18 eV (20% of the mean size) in rev-vdW-DF2, 0.33 (37%) in r²SCAN+rVV10, 0.18 (21%) in optB88-vdW and 0.27 (30%) in RPBE. These are too few for a pass.", "A lower arrangement may exist. A fragment that is no step's reactant has seldom had such a start.", "Of 161 random states and tops on covered faces, a search twice as long from another seed found one lower by over 0.1 eV for 29 (18%), by 1.12 eV at most, and only a higher one for 25. It found one for 1 of the 2 that had none.", "In 14 random cases with no spin in the narrower cells, VASP's r²SCAN+rVV10 gave the saddles' heights over their two ends within 0.008 eV of this program's on average (1.0% of their mean size), and 0.04 eV at worst."], "search": "The learned potential PET-MAD relaxed 68 starts, and then 32 changes to the lowest. Some were set aside, as a spectator broke up (14 starts); one of the slab's atoms left its site (1 start). Another learned potential relaxed the lowest again. DFT relaxed 4 of the proposed structures.", "reaction": "CH3(g) → CH3*", "its_energy_eV": {"covered": {"rev-vdW-DF2": -2.53, "r²SCAN+rVV10": -2.48, "optB88-vdW": -2.54, "RPBE": -1.91, "range": "0.63 eV, 27% of their mean size (0.06 eV without RPBE)", "signs": "agree"}, "clean": {"rev-vdW-DF2": -2.9, "r²SCAN+rVV10": -2.87, "optB88-vdW": -2.87, "RPBE": -2.54}}, "rise_from_the_clean_face_eV": {"rev-vdW-DF2": 0.37, "r²SCAN+rVV10": 0.39, "optB88-vdW": 0.34, "RPBE": 0.63, "range": "0.29 eV, 67% of their mean size (0.05 eV without RPBE)", "signs": "agree"}, "in_rev-vdW-DF2": {"bonded": "C to 1 Si", "bonded_on_the_clean_face": "C to 1 Si", "bonds_to_the_slab_Å": {"C1–Si(s)": [1.91]}, "own_bonds_Å": {"C1–H2": 1.1, "C1–H3": 1.1, "C1–H4": 1.1}, "bader_charge_e": -0.65, "bader_charges_e": {"C1": -0.68, "H2": 0.01, "H3": 0.01, "H4": 0.01}, "work_function_eV": {"the_layer_alone": 3.69, "with_it": 3.67}, "to_the_nearest_spectators_Å": ["H4–H(l) 2.10", "H2–H(l) 2.18", "H2–H(l) 2.19"], "structure_Å": "C1 0.00 0.00 1.87; H2 0.95 -0.11 2.41; H3 -0.44 0.97 2.16; H4 -0.68 -0.81 2.17; Si(s) 0.23 -0.01 -0.02; H(l) -2.35 -1.72 3.05; H(l) 2.62 -1.33 1.70; H(l) 1.92 1.76 1.81"}, "run_times": ["a search for a fragment's layers with the learned potential PET-MAD (165 atoms): 5,395 s on 16 vCPUs (AMD EPYC).", "anneals by molecular dynamics, and relaxations with a learned potential, and not DFT (129 atoms): 86 s on one shared H100.", "relaxations with a learned potential, and not DFT, 2 runs (129 to 133 atoms): 1 to 2 s each on one shared H100.", "rev-vdW-DF2 relaxation of a slab in our DFT code, 9 runs (129 to 133 atoms): 111 to 507 s each on 16 vCPUs (AMD EPYC, Intel Xeon).", "rev-vdW-DF2 single point on a slab in our DFT code, with a search for lower electronic states, 3 runs (129 to 133 atoms): 35 to 313 s each on 16 vCPUs (AMD EPYC, Intel Xeon).", "a search for a fragment's poses with the learned potential PET-MAD (88 atoms): 124 s on 16 vCPUs (AMD EPYC).", "a search for a fragment's poses among spectators with the learned potential PET-MAD (133 atoms): 798 s on 16 vCPUs (AMD EPYC).", "r²SCAN+rVV10 single point on a slab in our DFT code, with a search for lower electronic states, 2 runs (129 to 133 atoms): 131 to 169 s each on 16 vCPUs (AMD EPYC).", "optB88-vdW single point on a slab in our DFT code, with a search for lower electronic states, 2 runs (129 to 133 atoms): 59 to 140 s each on 16 vCPUs (AMD EPYC, Intel Xeon).", "RPBE single point on a slab in our DFT code, with a search for lower electronic states, 2 runs (129 to 133 atoms): 36 to 60 s each on 16 vCPUs (AMD EPYC).", "rev-vdW-DF2 force constants of an adsorbate by finite differences in our DFT code (133 atoms): 547 s on 16 vCPUs (Intel Xeon)."]}